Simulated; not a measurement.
{"formula": "FePd3Pt4", "space_group": "I4/mmm", "property": "magnetic moments under pressure", "method": {"name": "r²SCAN, from cells of slightly less and more volume with the shape and atoms relaxed, at 0 K", "program": "dft", "known_error": "In our tests of r²SCAN on three strongly magnetic metals, the net moment's fall with pressure was within 12% of the measured one in two of them, but three times too small in YFe₂, and in 29 crystals whose d ln m/d ln V was 1 or more, another meta-GGA found no magnetic order in half, and typically differed by a factor of two in the rest."}, "notes": ["The values leave out spin–orbit coupling.", "The remaining notes are on the crystal's structure and ground state.", "r²SCAN puts the magnetic metals Cr, Fe and Co too low in energy beside many of their compounds, so one that has been made can seem unstable, most of all where that element is among its competing phases.", "r²SCAN can give a metal moments that are too large, or that the real one lacks, and can choose the wrong order."], "structure": {"cell": {"a": 3.897, "c": 15.632}, "sites": [["Fe", "2a", 0, 0, 0], ["Pd", "2b", 0, 0, 0.5], ["Pd", "4e", 0, 0, 0.2521], ["Pt", "8g", 0, 0.5, 0.1205]], "relaxed_in": "r²SCAN", "starting_structure": "a calculated one from the Alexandria database"}, "values": {"log_moment_slope_with_log_volume": 0.47, "hydrostatic_bulk_modulus_GPa": 224}, "ground_state": {"method": "r²SCAN", "program": "dft", "energy_above_hull_meV_per_atom": 2, "magnetic_order": "ferromagnetic"}, "notes_on_the_results": {"notes": ["With 2% less and more volume (steps of 0.02 in ln V), and the shape and atoms relaxed, in the same magnetic order, the pressure changes by +4.72 and −4.24 GPa, which is a bulk modulus of 224 GPa. Each 1% of volume changes a by 0.31% and c by 0.37%.", "The integral of the spin density's size, which is 0.83 μB per atom, changes by −0.95% when squeezed and by +0.95% when stretched, so d ln m/d ln V is 0.47. The net moment changes by −0.054 and +0.054 μB per formula unit."]}, "run_times": {"this_property": ["r²SCAN relaxation in a fixed cell, 7 runs (8 atoms, 800 k-points, spin-polarised): from 12 s to 21 s (both of those: 3 steps) on 16 vCPUs (AMD EPYC), summing to 2.0 min."]}}